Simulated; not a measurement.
{"formula": "K3Ag2MgF9", "space_group": "P4/mmm", "property": "band gap", "method": {"name": "HSE06, without phonons or spin–orbit coupling", "program": "dft", "known_error": "In our tests HSE06 closed several narrow gaps, of up to 0.3 eV, and an optical one of 0.75 eV. A zero can also be false where the real crystal has a lower symmetry."}, "notes": ["The calculation keeps the crystal's symmetry, so it could miss a gap that needs orbitals or charges to order, or atoms to pair."], "caution": "The crystal's structure or ground state is in some doubt; see the notes after the results.", "values": {"band_gap_eV": 0.0}, "structure": {"cell": {"a": 4.194, "c": 12.849}, "sites": [["K", "1a", 0, 0, 0], ["K", "2g", 0, 0, 0.3458], ["Ag", "2h", 0.5, 0.5, 0.1729], ["Mg", "1d", 0.5, 0.5, 0.5], ["F", "1c", 0.5, 0.5, 0], ["F", "2e", 0, 0.5, 0.5], ["F", "2h", 0.5, 0.5, 0.35], ["F", "4i", 0, 0.5, 0.1704]], "relaxed_in": "r²SCAN", "starting_structure": "a calculated one, made by putting other elements into a structure from the Materials Project or the Crystallography Open Database and relaxing it with the learned potential PET-OMat"}, "ground_state": {"method": "r²SCAN", "program": "dft", "energy_above_hull_meV_per_atom": 29, "band_gap_eV": 0.0, "magnetic_order": "none"}, "notes_on_the_results": {"notes": ["The remaining notes are on the crystal's structure and ground state.", "The ground state's Fermi level lies about 1.1 eV below a gap of about 2.8 eV, with 2 holes between them for every 15 atoms.", "By the formula's charges, there are holes on its Ag or its anions, which r²SCAN may spread too far. So the real crystal may have moments or a gap, as most other salts with such holes do in our calculations."]}, "run_times": {"this_property": ["HSE06 single point with band energies (15 atoms, 147 k-points, bands at 4 k-points): 50 s on 16 vCPUs (Intel Xeon).", "HSE06 single point (15 atoms, 147 k-points): 45 s on 16 vCPUs (Intel Xeon).", "Together these used 25 vCPU-minutes."]}}